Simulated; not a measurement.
{"series": "Selective deposition: MoCl₅ [molybdenum pentachloride], after AcOH [acetic acid], on two surfaces. The first is bare Mo(110), and the second is each member in turn", "what_changes": "the second surface", "about": "These values are gathered from the members' own records, and the series may have further members that aren't given here. A pair of members is compared in the methods that have both. The methods disagree on it if two put it in opposite orders, each by more than any stated margin, and it's otherwise too close to tell if one is within that margin. Signs are counted likewise. A percentage is null where the mean size is within the margin. Agreement between methods doesn't show that they're right.", "quantities": [{"quantity": "the inhibitor's binding energy on the first clean surface less that on the second, in eV, which is negative where the first binds it more strongly", "methods_and_checks": ["Plane-wave PAW DFT, on periodic slabs. Learned potentials quenched any glass and proposed the poses and paths, and r²SCAN+rVV10 refined the lowest, so it gives the structures, bond lengths and charges. The other functionals' energies are single points on those structures, with hybrids only where the slab has a gap. A lower pose or path may exist, and only a few sorts of first reaction were searched. This method's transition states missed our check against measurements: r²SCAN+rVV10 put 18 of 19, mostly of small molecules on silicon and metals, lower against the gas than experiments do, and was off by 0.38 eV on average (76% of their mean size, or 3.7 decades in a rate at 250 °C), and rev-vdW-DF2 by 0.30 eV (59%). A second check judged r²SCAN+rVV10's mean errors by pass marks that we fixed beforehand. Its measurements are mostly of small molecules, and its desorptions mostly of weakly bound ones, near 200 K. The 55 free-energy barriers to desorption from metals were 22% off, mostly too high, which passes, but is no better than guessing one value for all (rev-vdW-DF2 was 30% off, mostly too low, and misses). Without Au and Ag r²SCAN+rVV10's error is 32%, which would miss. The 31 on bare oxides and graphite were 18% off, which passes (rev-vdW-DF2 was 29% off, and misses). The 20 prefactors of desorption were 1.5 decades off, mostly too high, which only just passes, but is no better than guessing one value for all. The 16 free-energy barriers to a first reaction on metals were 26% off, mostly too low, which misses (rev-vdW-DF2 was 26% off, mostly too low, and misses). The 14 free-energy barriers to a layer's decomposition on metals were 51% off, mostly too high, which misses, and is no better than guessing one value for all (rev-vdW-DF2 was 50% off, and misses). The worst was four times too high, in a perfect layer that left its fragments no free site, and 3 more layers gave no value. The 10 chances that a precursor reacts at a collision were 4.2 decades off, too high in 8, which misses, and is no better than guessing one value for all (rev-vdW-DF2 was 4.0 decades off, too high in 8, and misses). About half of those references are our estimates from the dose that saturates a face, whereas the calculation is for its best site. The 12 chances that H₂ or CH₄ reacts at a collision with a metal were 1.6 decades off, too high in 12, which passes (rev-vdW-DF2 was 1.0 decades off, too high in 10, and passes). The 43 full layers' densities were 27% off, which misses. On metals the outcome was right for 42 of 43 molecules that react on heating, and 18 of 27 that leave whole, which misses. Another 5 of its slowest cases hadn't ended. No rate was checked for a precursor of Mo, Ru or Hf, on a native oxide, or for any precursor on a layer. These are calculated steps on ideal slabs, and no forecast of whether or where a film grows, even where the methods agree. A rule that we built on such steps called 22 of 50 published cases of selective deposition rightly (44%), where always saying “no selectivity” gets 25."], "members": [{"member": "AlN(0001), with NH₂ on three in four of the top Al atoms and NH₃ on the rest", "note": "Its binding on Mo(110) has these doubts. The bound molecule has a bond far longer than in the gas (C–O, by 20%), so it's only loosely called whole.", "r²SCAN+rVV10": -1.31, "rev-vdW-DF2": -1.15, "optB88-vdW": -1.11}, {"member": "amorphous HfO₂ with 6.7 OH per nm²", "note": "Its binding on Mo(110) has these doubts. The bound molecule has a bond far longer than in the gas (C–O, by 20%), so it's only loosely called whole.", "r²SCAN+rVV10": -0.62, "rev-vdW-DF2": -0.55, "optB88-vdW": -0.43}, {"member": "amorphous SiO₂ with 4.1 OH per nm²", "note": "Its binding on Mo(110) has these doubts. The bound molecule has a bond far longer than in the gas (C–O, by 20%), so it's only loosely called whole.", "r²SCAN+rVV10": -0.84, "rev-vdW-DF2": -0.64, "optB88-vdW": -0.54}, {"member": "amorphous Si₃N₄ with 4.3 NH₂ and 4.3 NH per nm²", "note": "Its binding on Mo(110) has these doubts. The bound molecule has a bond far longer than in the gas (C–O, by 20%), so it's only loosely called whole.", "r²SCAN+rVV10": -0.92, "rev-vdW-DF2": -0.76, "optB88-vdW": -0.68}, {"member": "amorphous Ta₂O₅ with 4.7 OH per nm²", "note": "Its binding on Mo(110) has these doubts. The bound molecule has a bond far longer than in the gas (C–O, by 20%), so it's only loosely called whole.", "r²SCAN+rVV10": -0.38, "rev-vdW-DF2": -0.27, "optB88-vdW": -0.13}, {"member": "amorphous TiO₂ with 4.1 OH per nm²", "note": "Its binding on Mo(110) has these doubts. The bound molecule has a bond far longer than in the gas (C–O, by 20%), so it's only loosely called whole.", "r²SCAN+rVV10": -0.6, "rev-vdW-DF2": -0.52, "optB88-vdW": -0.44}, {"member": "hydroxylated monoclinic ZrO₂(-111), with 4.5 bridging OH per nm²", "note": "Its binding on Mo(110) has these doubts. The bound molecule has a bond far longer than in the gas (C–O, by 20%), so it's only loosely called whole. Its binding on ZrO₂ has these doubts. The face has rearranged under the bound molecule, in that 1 of its Zr–O bonds parted. The binding includes that, and no barrier to it was searched for.", "r²SCAN+rVV10": -0.41, "rev-vdW-DF2": -0.32, "optB88-vdW": -0.25}, {"member": "methylated amorphous SiO₂ (a model of SiOCH), with 2.8 Si–CH₃ and 1.4 OH per nm²", "note": "Its binding on Mo(110) has these doubts. The bound molecule has a bond far longer than in the gas (C–O, by 20%), so it's only loosely called whole. Its binding on SiOCH has these doubts. The search for poses also met a reacted state (AcOH → C₂H₄O₂(CH₃)*, with what it took from the face in brackets) at about -1.0 eV in r²SCAN+rVV10, below the bound molecule and every product on the surface that is given. No path to it is given, so the molecule may be held more firmly than these values and rates suggest.", "r²SCAN+rVV10": -1.09, "rev-vdW-DF2": -0.9, "optB88-vdW": -0.77}, {"member": "β-Si₃N₄(0001) with 6.0 OH and 6.0 NH per nm²", "note": "Its binding on Mo(110) has these doubts. The bound molecule has a bond far longer than in the gas (C–O, by 20%), so it's only loosely called whole.", "r²SCAN+rVV10": -1.11, "rev-vdW-DF2": -0.96, "optB88-vdW": -0.89}], "agreement": {"margin": 0.05, "all methods": {"on_each_member's_sign": {"agree": 9, "disagree": 0}, "on_each_pair's_order": {"agree": 33, "disagree": 0, "too_close_to_tell": 3}}, "rev-vdW-DF2 against r²SCAN+rVV10": {"on_each_member's_sign": {"agree": 9, "disagree": 0}, "on_each_pair's_order": {"agree": 33, "disagree": 0, "too_close_to_tell": 3}, "mean_difference": 0.134, "mean_absolute_difference_as_percent_of_the_mean_size": 16.6, "mean_absolute_difference_in_changes_between_members_as_percent_of_their_mean_size": 14.6}, "optB88-vdW against r²SCAN+rVV10": {"on_each_member's_sign": {"agree": 9, "disagree": 0}, "on_each_pair's_order": {"agree": 33, "disagree": 0, "too_close_to_tell": 3}, "mean_difference": 0.227, "mean_absolute_difference_as_percent_of_the_mean_size": 28.0, "mean_absolute_difference_in_changes_between_members_as_percent_of_their_mean_size": 17.2}}}]}